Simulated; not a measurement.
{"formula": "SrBe3O4", "space_group": "P-62c", "property": "point defect", "of": {"defect": "Li on Sr's site"}, "method": {"name": "HSE06 supercell at one k-point, with the atoms held where r²SCAN left them after a search in PBEsol, and corrected for its size", "program": "VASP 6.6.1, with our DFT code for the band gap and the permittivities, and pydefect 0.10.1 for the correction", "known_error": "Only two deep acceptors' levels were checked, which were 0.06 and 0.13 eV deeper than measured; it binds localised holes less deeply than our study in r²SCAN, by up to 2 eV in the widest gaps."}, "notes": ["Charges from +3 to −1 were calculated, in a supercell of 112 atoms whose images lie 10.0 Å apart. There, at one mean-value k-point, away from Γ, VASP relaxed 16 defect structures with PBEsol, and then, with r²SCAN, the best at each charge that the defect held. A relaxation stops, often at its first step in the second functional, once it is predicted to gain under 4 meV more in the first or 8 meV in the second, and that gain is counted. One that runs out of steps may have up to 50 meV left. The size correction (after Kumagai and Oba) uses a static permittivity of 8.0 to 8.8 by axis.", "This Li has no valence electron left to give once the defect's charge is −1, so at +1 the further holes are on the host's atoms. Only the nearest neighbours are listed, so longer bonds may be left out.", "The remaining notes are on the crystal's structure and ground state.", "The gap in r²SCAN is typically 20 to 30% too narrow, by our tests."], "caution": "Some of these results are doubtful; see the notes after them.", "values": {"host_band_gap_eV": 5.72, "stable_charges": [1, 0, -1], "further_charges_may_be_stable": true, "transition_levels": [{"charges": "+1/0", "above_valence_band_eV": 0.34, "below_conduction_band_eV": 5.39}, {"charges": "0/-1", "above_valence_band_eV": 0.91, "below_conduction_band_eV": 4.81}]}, "structure": {"cell": {"a": 4.587, "c": 8.917}, "sites": [["Sr", "2c", "1/3", "2/3", 0.25], ["Be", "2a", 0, 0, 0], ["Be", "4f", "1/3", "2/3", 0.5711], ["O", "2d", "2/3", "1/3", 0.25], ["O", "6g", 0.3344, 0, 0]], "relaxed_in": "r²SCAN", "starting_structure": "a measured one from the Crystallography Open Database"}, "ground_state": {"method": "r²SCAN", "program": "our DFT code", "energy_above_hull_meV_per_atom": 0, "magnetic_order": "none"}, "notes_on_the_results": {"notes": ["VASP then ran HSE06 on three of the defect's structures and on the perfect cell, with the atoms held. Those are the states that were stable in r²SCAN or might become so, and the hybrid hasn't tested any other charge. The valence-band top is the perfect cell's highest level, moved by r²SCAN's step from its k-point to the true top, and the gap of 5.7 eV is HSE06's by our DFT code.", "As the Fermi level rises through the gap, the defect's charge goes from +1 to 0, then −1. (+1/0) lies 0.34 eV above the valence-band top and 5.39 eV below the conduction-band bottom. (0/−1) lies 0.91 eV above the valence-band top and 4.81 eV below the conduction-band bottom.", "Counting from the valence-band top, the study from r²SCAN's energies, in the same gap, has (0/−1) at 1.62 eV. That study's energy at a charge of 0 isn't plain r²SCAN's, whose self-interaction tends to spread a carrier. The trapped hole's energy is taken from its orbital, as calculated in the same structure without that carrier.", "At a charge of −1, it has 3 O at 2.03 to 2.16 Å and 5 Be at 2.48 to 3.29 Å, where Sr had 9 O at 2.65 to 2.70 Å and 8 Be at 2.86 to 3.09 Å (of which 3 Be are now 3.30 to 3.71 Å away and 6 O are now 2.97 to 3.59 Å away), and lies 0.9 Å off the site. At a charge of 0, with one unpaired electron and 74% of the atoms' spin on one O, it has 3 O at 2.01 to 2.15 Å and 6 Be at 2.48 to 3.22 Å, where Sr had 9 O at 2.65 to 2.70 Å and 8 Be at 2.86 to 3.09 Å (of which 2 Be are now 3.83 Å away and 6 O are now 2.90 to 3.49 Å away), and lies 0.9 Å off the site. At a charge of +1, it has 6 O at 2.12 to 2.85 Å and 4 Be at 2.54 to 3.12 Å, where Sr had 9 O at 2.65 to 2.70 Å and 8 Be at 2.86 to 3.09 Å (of which 4 Be are now 3.08 to 3.60 Å away and 3 O are now 2.91 to 3.19 Å away), and lies 0.5 Å off the site, and one O atom has moved 1.5 Å off its site, and two O have formed a bond of 1.54 Å.", "With self-interaction taken out, the study in r²SCAN traps a hole 1.62 eV from the valence-band top, at a charge of 0. Methods can differ by half an eV or more on such a carrier, even on one structure.", "No starting structure put a second hole into the first one's distortion, so a state with two may lie lower than any here, which would deepen its level or add one.", "In the study in r²SCAN, the last hole at a charge of +1 is bound hardly more deeply, if at all, than one that traps itself in the perfect crystal, which gains 0.70 eV with its self-interaction avoided. So it may belong or pass to the host, and that charge may not be stable. HSE06 often makes so wide a gap too narrow, by a few tenths of an eV or, in the widest, by over 2 eV, so levels may lie further from one edge or both than is given, and one just inside the true gap may be missed."]}, "run_times": {"this_property": ["Our DFT code, r²SCAN single point (16 atoms, 75 k-points): 10 s on 4 vCPUs (AMD EPYC).", "Our DFT code, HSE06 single point with band energies (16 atoms, 48 k-points, bands at 1 k-point): 12 s on 16 vCPUs (AMD EPYC).", "Our DFT code, r²SCAN single point with band energies (16 atoms, 196 k-points, bands at 4 k-points): 14 s on 4 vCPUs (Intel Xeon).", "Our DFT code, r²SCAN DFPT Γ-point phonons, permittivity and Born charges with their ground state (16 atoms, 75 k-points, further k-points of its own for the field's response): 21 s on 16 vCPUs (AMD EPYC).", "pydefect, finite-size charge corrections, 31 runs: 2 to 9 s each on 4 vCPUs, summing to 2.0 min.", "Its runs, timed or not, include those on the perfect crystal, and the semilocal search for the defect's structures."]}}